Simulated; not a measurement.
{"material": "amorphous Hf₀.₆La₀.₄O₁.₈ on monolayer WSe₂", "family": "amorphous insulators on monolayer channels", "design": {"channel": "WSe2", "host": "Hf", "guest": "La", "share": 0.4, "nitrogen": 0}, "what": "one cell of amorphous Hf₀.₆La₀.₄O₁.₈", "formula": "Hf21La14O63", "method": "Quenched from the melt with the learned potential PET-MAD, which also gave the vibrations, and relaxed with its cell in r²SCAN (our DFT code). The gap with vibrations is from one snapshot, so its difference from the gap at rest is noisy. A gap is at Γ. It passes over one filled level for every 20 anions, and up to as many empty ones that are spread over fewer than ten atoms. The optical permittivity is from r²SCAN in VASP.", "check_against_measurements": {"summary": "This method failed its check, against 20 barriers for holes by photoemission on MoS₂ and WS₂ of one or more layers. A change of insulator was 1.31 eV off (root mean square), where 0.5 was allowed and predicting no change gives 1.28. The values were 1.0 eV off, and the worst, one each of TiO₂ and ZnO, 2.5 eV. Three changes of channel on silica were 0.95 eV off, against 0.57. Six conduction edges by internal photoemission were from 0.4 eV too low to 1.4 eV too high. These figures are from before hydrogen was tethered to the anions in the melt. The channel's gap, which the barrier for electrons subtracts, is unchecked, as are the density, the permittivity and the bonds.", "properties": {}}, "caveats": ["By our own rule, a cell is partly crystallised if its cations' strongest Bragg peak is over half a perfect crystal's. Glassy ones have 0.15 to 0.4 of it, and some lie between.", "The hybrid's gaps of these glasses can miss those of real films by about 2 eV either way. Silica's is 9.9 eV against a measured 8.9 (Afanas'ev and Stesmans, 2000)."], "quench_ps": 14.4, "partly_crystallised": false, "density_g_cm3": 7.614, "optical_permittivity_zz": 4.104, "gap_ev": {"r2scan": 4.402, "hse06": 5.449, "dielectric_dependent_pbe0": 6.141, "dielectric_dependent_pbe0_with_vibrations": 5.842}, "cations": {"Hf": {"anions_around": 5.81, "median_bond_angstrom": 2.073}, "La": {"anions_around": 7.0, "median_bond_angstrom": 2.478}}, "largest_force_left_ev_angstrom": 0.035, "structure_from_learned_potential": {"lattice_angstrom": [[11.309, 0.0, 0.0], [0.0, 11.309, 0.0], [0.0, 0.0, 11.309]], "sites_fractional": [["Hf", 0.9292, 0.2442, 0.6956], ["O", 0.1977, 0.2301, 0.3442], ["O", 0.1922, 0.6558, 0.4161], ["O", 0.5974, 0.8098, 0.5527], ["Hf", 0.3532, 0.1373, 0.3721], ["La", 0.6418, 0.2396, 0.5052], ["La", 0.0859, 0.0035, 0.5636], ["Hf", 0.674, 0.28, 0.9025], ["O", 0.4051, 0.8139, 0.3683], ["O", 0.7586, 0.424, 0.8277], ["O", 0.7755, 0.7666, 0.0884], ["Hf", 0.4483, 0.9053, 0.5183], ["O", 0.8846, 0.9171, 0.9223], ["O", 0.4596, 0.3421, 0.7065], ["O", 0.5451, 0.1622, 0.8425], ["La", 0.0947, 0.0883, 0.1964], ["Hf", 0.3956, 0.4259, 0.5423], ["O", 0.6021, 0.8705, 0.8329], ["Hf", 0.9675, 0.7958, 0.7826], ["La", 0.7111, 0.5839, 0.9659], ["O", 0.0199, 0.89, 0.1942], ["O", 0.5722, 0.4415, 0.5014], ["O", 0.0296, 0.6666, 0.1367], ["O", 0.2943, 0.0279, 0.2355], ["La", 0.8555, 0.7512, 0.4889], ["Hf", 0.9188, 0.5236, 0.1992], ["O", 0.8575, 0.3854, 0.2927], ["O", 0.9293, 0.471, 0.0291], ["La", 0.3915, 0.1845, 0.0162], ["Hf", 0.062, 0.3578, 0.0083], ["Hf", 0.4771, 0.7465, 0.8062], ["O", 0.7383, 0.5567, 0.1702], ["O", 0.7673, 0.126, 0.9173], ["O", 0.7653, 0.8469, 0.3312], ["Hf", 0.8708, 0.5349, 0.724], ["Hf", 0.3969, 0.8926, 0.1866], ["O", 0.5782, 0.865, 0.2016], ["Hf", 0.8204, 0.2257, 0.2051], ["O", 0.0029, 0.6523, 0.6751], ["O", 0.4813, 0.0284, 0.0812], ["Hf", 0.4305, 0.1683, 0.7059], ["O", 0.347, 0.8401, 0.0221], ["O", 0.1908, 0.4589, 0.9429], ["O", 0.9373, 0.4075, 0.6203], ["O", 0.3229, 0.5222, 0.1706], ["La", 0.3854, 0.4771, 0.8443], ["La", 0.2204, 0.6781, 0.6238], ["O", 0.9958, 0.2742, 0.86], ["O", 0.5262, 0.05, 0.6171], ["O", 0.0799, 0.4205, 0.2066], ["O", 0.0275, 0.1985, 0.5589], ["O", 0.4158, 0.6138, 0.5005], ["La", 0.0223, 0.3411, 0.4176], ["O", 0.3767, 0.8388, 0.6695], ["La", 0.2356, 0.9259, 0.8705], ["Hf", 0.9486, 0.8101, 0.0597], ["O", 0.5173, 0.6386, 0.9447], ["O", 0.3108, 0.445, 0.3856], ["O", 0.7567, 0.6083, 0.6265], ["O", 0.2546, 0.7542, 0.2165], ["O", 0.5231, 0.609, 0.7123], ["O", 0.0406, 0.8546, 0.4356], ["O", 0.2036, 0.2593, 0.0876], ["O", 0.2943, 0.0247, 0.5002], ["O", 0.666, 0.2312, 0.3056], ["Hf", 0.6718, 0.713, 0.2453], ["O", 0.7368, 0.0511, 0.4802], ["Hf", 0.2555, 0.3693, 0.2281], ["Hf", 0.0886, 0.7473, 0.3034], ["O", 0.9569, 0.6285, 0.345], ["Hf", 0.5939, 0.623, 0.5436], ["O", 0.5199, 0.3588, 0.9794], ["Hf", 0.6786, 0.9992, 0.324], ["O", 0.4098, 0.2673, 0.2267], ["O", 0.8713, 0.872, 0.6568], ["O", 0.1004, 0.0296, 0.9879], ["La", 0.7138, 0.995, 0.6944], ["O", 0.7197, 0.3123, 0.0731], ["O", 0.2771, 0.4852, 0.6586], ["La", 0.2262, 0.6538, 0.0299], ["O", 0.5182, 0.6191, 0.2496], ["O", 0.3051, 0.1195, 0.8139], ["O", 0.7573, 0.2131, 0.6816], ["O", 0.9509, 0.1734, 0.3172], ["O", 0.7627, 0.0542, 0.1775], ["O", 0.0772, 0.7821, 0.9336], ["O", 0.8627, 0.665, 0.8576], ["Hf", 0.9487, 0.0939, 0.9238], ["O", 0.9565, 0.2047, 0.0761], ["O", 0.121, 0.8617, 0.7101], ["Hf", 0.3524, 0.6335, 0.3279], ["O", 0.5056, 0.0324, 0.375], ["O", 0.9685, 0.0732, 0.7487], ["La", 0.662, 0.9531, 0.0144], ["O", 0.7012, 0.6381, 0.4019], ["O", 0.4141, 0.2428, 0.5104], ["La", 0.5744, 0.4061, 0.2031], ["O", 0.3047, 0.684, 0.8304]]}, "structure_after_r2scan": {"lattice_angstrom": [[10.924, -0.222, -0.089], [-0.222, 11.553, -0.184], [-0.089, -0.184, 11.587]], "sites_fractional": [["Hf", 0.9344, 0.2499, 0.703], ["O", 0.202, 0.2121, 0.3354], ["O", 0.2012, 0.6834, 0.4166], ["O", 0.6059, 0.7986, 0.5604], ["Hf", 0.3441, 0.116, 0.3855], ["La", 0.6363, 0.2176, 0.5094], ["La", 0.0923, 0.004, 0.5918], ["Hf", 0.6765, 0.27, 0.8799], ["O", 0.4296, 0.8223, 0.3661], ["O", 0.779, 0.413, 0.8238], ["O", 0.77, 0.7726, 0.0844], ["Hf", 0.4616, 0.9035, 0.5212], ["O", 0.8873, 0.9136, 0.9242], ["O", 0.4276, 0.3362, 0.7], ["O", 0.5191, 0.1689, 0.843], ["La", 0.0958, 0.0946, 0.1888], ["Hf", 0.3787, 0.4156, 0.5407], ["O", 0.5892, 0.8847, 0.8262], ["Hf", 0.9647, 0.787, 0.7921], ["La", 0.7063, 0.5563, 0.9702], ["O", 0.0226, 0.896, 0.197], ["O", 0.5707, 0.4279, 0.4927], ["O", 0.0253, 0.6727, 0.1402], ["O", 0.2945, 0.0258, 0.237], ["La", 0.8505, 0.7555, 0.4916], ["Hf", 0.9283, 0.5226, 0.204], ["O", 0.833, 0.3897, 0.2839], ["O", 0.9302, 0.4632, 0.0373], ["La", 0.4469, 0.2255, 0.0581], ["Hf", 0.069, 0.357, 0.0169], ["Hf", 0.4822, 0.7426, 0.791], ["O", 0.7486, 0.5691, 0.1726], ["O", 0.7626, 0.1116, 0.9037], ["O", 0.7664, 0.8501, 0.3368], ["Hf", 0.868, 0.5307, 0.7174], ["Hf", 0.4012, 0.9017, 0.1825], ["O", 0.5865, 0.8823, 0.1999], ["Hf", 0.8128, 0.2244, 0.1927], ["O", 0.0039, 0.6496, 0.6802], ["O", 0.4771, 0.0398, 0.0799], ["Hf", 0.4137, 0.1628, 0.6988], ["O", 0.3593, 0.8368, 0.0255], ["O", 0.195, 0.4662, 0.9524], ["O", 0.9384, 0.4017, 0.6202], ["O", 0.2896, 0.5371, 0.2038], ["La", 0.3815, 0.4802, 0.8349], ["La", 0.2141, 0.6783, 0.6219], ["O", 0.0108, 0.2692, 0.8634], ["O", 0.5266, 0.0515, 0.619], ["O", 0.0715, 0.4064, 0.2114], ["O", 0.0326, 0.1967, 0.5702], ["O", 0.418, 0.5853, 0.468], ["La", 0.0271, 0.3282, 0.4243], ["O", 0.3788, 0.8249, 0.651], ["La", 0.2495, 0.9289, 0.8778], ["Hf", 0.9503, 0.8124, 0.0633], ["O", 0.5302, 0.6429, 0.9206], ["O", 0.2438, 0.4118, 0.4204], ["O", 0.7573, 0.5919, 0.6085], ["O", 0.2555, 0.7732, 0.217], ["O", 0.5075, 0.6002, 0.693], ["O", 0.0363, 0.8609, 0.4445], ["O", 0.2239, 0.2718, 0.0942], ["O", 0.2937, 0.0035, 0.4978], ["O", 0.6797, 0.203, 0.3156], ["Hf", 0.6744, 0.7282, 0.2348], ["O", 0.7433, 0.0438, 0.4876], ["Hf", 0.2583, 0.3732, 0.2463], ["Hf", 0.0867, 0.7633, 0.3096], ["O", 0.9577, 0.6373, 0.3463], ["Hf", 0.5901, 0.6185, 0.5402], ["O", 0.5472, 0.3873, 0.9336], ["Hf", 0.6898, 0.0076, 0.322], ["O", 0.4354, 0.3237, 0.2399], ["O", 0.8712, 0.8603, 0.6673], ["O", 0.1078, 0.0326, 0.982], ["La", 0.7246, 0.9956, 0.7022], ["O", 0.6887, 0.2709, 0.0617], ["O", 0.2707, 0.4932, 0.6534], ["La", 0.2286, 0.6596, 0.0343], ["O", 0.5127, 0.6398, 0.2221], ["O", 0.2634, 0.0874, 0.7455], ["O", 0.7495, 0.2157, 0.6949], ["O", 0.9486, 0.183, 0.3057], ["O", 0.7748, 0.0491, 0.1721], ["O", 0.0797, 0.7798, 0.9413], ["O", 0.8502, 0.6546, 0.8512], ["Hf", 0.9513, 0.0923, 0.9192], ["O", 0.9551, 0.2038, 0.068], ["O", 0.1216, 0.859, 0.726], ["Hf", 0.356, 0.6596, 0.3222], ["O", 0.5131, 0.0406, 0.3813], ["O", 0.9505, 0.0759, 0.7458], ["La", 0.6597, 0.9506, 0.0111], ["O", 0.6819, 0.6332, 0.3872], ["O", 0.4067, 0.2328, 0.5119], ["La", 0.6182, 0.445, 0.2897], ["O", 0.3073, 0.6952, 0.829]]}, "run_times": ["r²SCAN and HSE06 on the channel in our DFT code, 2 runs (3 to 12 atoms): 24 to 45 s each on 16 vCPUs (AMD EPYC, Intel Xeon).", "melt, quench and vibrations of the glass with PET-MAD, 6 runs (98 atoms): 1,473 to 1,861 s each on 4 vCPUs (AMD EPYC).", "r²SCAN relaxation of the glass in our DFT code, 6 runs (98 atoms): 194 to 507 s each on 16 vCPUs (AMD EPYC, Intel Xeon).", "levels of the glass in our DFT code, once with HSE06 and twice with dielectric-dependent PBE0, 6 runs (98 atoms): 481 to 1,260 s each on 16 vCPUs (AMD EPYC, Intel Xeon).", "melt and quench of the film with PET-MAD, 16 runs (124 atoms): 1,356 to 2,573 s each on 4 vCPUs (AMD EPYC).", "relaxation of the sheet on the film with PET-MAD and D3, 16 runs (160 atoms): 383 to 1,130 s each on 4 vCPUs (AMD EPYC).", "r²SCAN+rVV10 relaxation of the stack in our DFT code, 16 runs (160 atoms): 116 to 248 s each on 16 vCPUs (AMD EPYC, Intel Xeon)."]}